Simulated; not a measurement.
{"formula": "YScAg2Sn2", "space_group": "P3m1", "property": "band gap", "method": {"name": "HSE06, without phonons or spin–orbit coupling, but for the values that name the coupling", "program": "dft", "known_error": "In our tests HSE06 closed several narrow gaps, of up to 0.3 eV, and an optical one of 0.75 eV. A zero can also be false where the real crystal has a lower symmetry."}, "values": {"band_gap_eV": 0.0, "band_gap_with_spin_orbit_eV": 0.0}, "structure": {"cell": {"a": 4.644, "c": 7.275}, "sites": [["Y", "1a", 0, 0, 0], ["Sc", "1a", 0, 0, 0.4987], ["Ag", "1b", "1/3", "2/3", 0.3241], ["Ag", "1c", "2/3", "1/3", 0.8088], ["Sn", "1b", "1/3", "2/3", 0.7123], ["Sn", "1c", "2/3", "1/3", 0.2271]], "relaxed_in": "r²SCAN", "starting_structure": "a calculated one from the Open Quantum Materials Database"}, "ground_state": {"method": "r²SCAN", "program": "dft", "energy_above_hull_meV_per_atom": 4, "band_gap_eV": 0.0, "band_gap_with_spin_orbit_eV": 0.0, "magnetic_order": "none"}, "notes_on_the_results": {"notes": ["When HSE06 is made self-consistent with spin–orbit coupling, any gap is still under 0.05 eV."]}, "run_times": {"this_property": ["HSE06 single point with band energies (6 atoms, 144 k-points, bands at 1 k-point): 18 s on 16 vCPUs (AMD EPYC).", "HSE06+SOC single point with band energies (6 atoms, 144 k-points, bands at 1 k-point): 2.1 min on 16 vCPUs (AMD EPYC).", "Together these used 38 vCPU-minutes."]}}